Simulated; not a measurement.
{"material": "ZrO2 with La on 3.12% of the cation sites and Ta on 3.12% of the cation sites, stress-free", "wanted": "its permittivity, stiffness and piezoelectric constants", "series": ["Fluorite oxides with 1 La on cation sites and 1 Ta on cation sites, in a cell of 32 formula units, stress-free: the host changes", "ZrO2 with 1 X on cation sites and 1 Ta on cation sites, in a cell of 32 formula units, stress-free: the element X changes", "ZrO2 with 1 La on cation sites and 1 X on cation sites, in a cell of 32 formula units, stress-free: the element X changes", "ZrO2 with n La on cation sites and n Ta on cation sites, in a cell of 32 formula units, stress-free: the number n changes"], "method": "Plane-wave PAW DFT in our DFT code, at 0 K, in a neutral periodic cell of 32 formula units, Zr30LaTaO64, with a smooth cutoff centred at 570 eV (510 in HSE06). Structures were searched with the learned potential PET-MAD, and relaxed on the forces of r²SCAN+rVV10. The cations are in one fixed quasi-random arrangement. The search for the tetragonal phase leans against forms in which Hf and Zr lose their eighth bond, so such a form can lie lower. The cell's edges are relaxed and its angles held, but for the monoclinic one. Values in r²SCAN, PBEsol, LDA and HSE06 are each relaxed again in that functional, on its own lattice. Gaps are between the last filled and the first empty level on four k-points that include Γ, after a search for lower electronic states. Optical permittivities and Born charges are by perturbation theory, on k-points that our DFT code refines. The ions' harmonic response, the stiffness and the Berry phases are by finite differences on the k-point (¼, ¼, ¼), and in HSE06 on those four points.", "definitions": "Permittivities are relative and at fixed strain, stiffnesses are at fixed field, and piezoelectric constants are the proper ones. All are those of one domain, with no part from moving walls, hopping defects or a change of phase. Axes 1, 2 and 3 are x, y and z, which lie along or near each cell's a, b and c. In the polar phase a is the long axis, and c points along the polarisation as counted from the fluorite structure. The tetragonal phase has a cell like the fluorite's, and its fourfold axis is that of its largest shift, which is usually a. d33f is along c, with the plane across it clamped. A mean is a third of the trace. The effective polar frequency is that at which one vibration with all the Born charges' strength would give the ions' part of the permittivity. The shifts are means along axis 3, for a field or a strain along it, and linearity is tested only there. Coordinations are Hoppe's effective ones.", "known_errors": ["Mean errors of r²SCAN+rVV10 against measurements at room temperature, with marks that were set beforehand: monoclinic and polar fluorites' static permittivity, 17% on 4 values (mark 25%); bulk yttria-stabilised zirconia's static permittivity, 21% on 4 values (mark 20%) and 44% on 1 change with doping, which misses; doped tetragonal and cubic films' static permittivity, 41% on 6 values (mark 25%), which misses; yttria-stabilised zirconia's optical permittivity, 9% on 1 value (mark 10%).", "For HfO2 and its alloys alone, the sizes were off by these amounts: static permittivity −31 to +145% (8 values).", "For ZrO2 and its alloys alone, the sizes were off by these amounts: static permittivity −11 to +27% (6 values); optical permittivity +9% (1 value).", "Laboratories differ by up to about half on these permittivities. Stiffnesses, piezoelectric constants, strained films and uncompensated vacancies weren't checked against measurements.", "Against denser k-meshes, in one or two doped cells, the semilocal permittivities, stiffnesses and e33 moved by 0.2% at most, and the shears' e by under 2%, but the one k-point splits tetragonal HfO2's two equal principal values by up to 6%.", "In 16 polar cells VASP, along our DFT code's patterns of shifts, differed on average by 2.9% in the ions' part of ε33, 3.7% in e33 and 0.6% in C33.", "In 3 doped hafnias, the standard deviation between two or three quasi-random arrangements was 0 to 2% in the monoclinic phase's mean static permittivity, 1 to 5% in the polar one's, 18 to 39% in the tetragonal one's and 7 to 43% in e33.", "In 5 doped zirconias, the standard deviation between two or three quasi-random arrangements was 0 to 1% in the monoclinic phase's mean static permittivity, 1 to 10% in the polar one's, 2 to 7% in the tetragonal one's and 3 to 32% in e33."], "phases": {"polar orthorhombic (Pca2₁)": {"mean_static_permittivity": {"r²SCAN+rVV10": 26.0, "r²SCAN": 26.9, "PBEsol": 27.3, "LDA": 25.4, "HSE06": 25.8}, "static_permittivity_11_22_33": {"r²SCAN+rVV10": [22.0, 28.0, 27.8], "r²SCAN": [22.5, 29.3, 28.9], "PBEsol": [23.3, 30.1, 28.6], "LDA": [21.9, 27.8, 26.6], "HSE06": [21.6, 28.1, 27.8]}, "mean_optical_permittivity": {"r²SCAN+rVV10": 5.07, "r²SCAN": 5.04, "PBEsol": 5.53, "LDA": 5.51, "HSE06": 4.69}, "e33_C_per_m2": {"r²SCAN+rVV10": -1.82, "r²SCAN": -1.63, "PBEsol": -1.69, "LDA": -1.93, "HSE06": -1.54}, "e31_C_per_m2": {"r²SCAN+rVV10": -1.93, "r²SCAN": -2.25, "PBEsol": -1.78, "LDA": -1.38, "HSE06": -2.33}, "e32_C_per_m2": {"r²SCAN+rVV10": -1.91, "r²SCAN": -1.9, "PBEsol": -1.78, "LDA": -1.7, "HSE06": -1.8}, "e15_C_per_m2": {"r²SCAN+rVV10": -0.27, "r²SCAN": -0.33, "PBEsol": -0.26, "LDA": -0.18, "HSE06": -0.35}, "e24_C_per_m2": {"r²SCAN+rVV10": 0.77, "r²SCAN": 0.77, "PBEsol": 0.82, "LDA": 0.81, "HSE06": 0.67}, "d33_pm_per_V": {"r²SCAN+rVV10": -3.1, "r²SCAN": -2.2, "PBEsol": -2.9, "LDA": -4.1, "HSE06": -1.9}, "d31_pm_per_V": {"r²SCAN+rVV10": -3.4, "r²SCAN": -5.2, "PBEsol": -3.1, "LDA": -1.2, "HSE06": -5.9}, "d32_pm_per_V": {"r²SCAN+rVV10": -2.7, "r²SCAN": -2.5, "PBEsol": -2.6, "LDA": -2.5, "HSE06": -2.1}, "d15_pm_per_V": {"r²SCAN+rVV10": -3.1, "r²SCAN": -4.1, "PBEsol": -3.3, "LDA": -2.0, "HSE06": -4.5}, "d24_pm_per_V": {"r²SCAN+rVV10": 9.0, "r²SCAN": 9.2, "PBEsol": 10.3, "LDA": 9.6, "HSE06": 7.7}, "d33f_pm_per_V": {"r²SCAN+rVV10": -5.08, "r²SCAN": -4.46, "PBEsol": -4.83, "LDA": -5.4, "HSE06": -4.02}, "C11_C22_C33_GPa": {"r²SCAN+rVV10": [355, 380, 360], "r²SCAN": [328, 379, 367], "PBEsol": [346, 369, 351], "LDA": [386, 388, 359], "HSE06": [323, 394, 383]}, "C23_C13_C12_GPa": {"r²SCAN+rVV10": [126, 105, 141], "r²SCAN": [126, 96, 128], "PBEsol": [126, 108, 140], "LDA": [133, 124, 162], "HSE06": [130, 93, 126]}, "C44_C55_C66_GPa": {"r²SCAN+rVV10": [86, 86, 121], "r²SCAN": [84, 79, 116], "PBEsol": [80, 80, 116], "LDA": [85, 90, 126], "HSE06": [87, 77, 116]}, "Hill_bulk_and_shear_moduli_GPa": {"r²SCAN+rVV10": [204, 105], "r²SCAN": [196, 102], "PBEsol": [201, 100], "LDA": [218, 106], "HSE06": [199, 104]}, "gap_eV": {"r²SCAN+rVV10": 4.11, "r²SCAN": 4.13, "PBEsol": 3.61, "LDA": 3.6, "HSE06": 5.3}, "lattice_constants_A": {"r²SCAN+rVV10": [5.283, 5.078, 5.099], "r²SCAN": [5.3, 5.089, 5.114], "PBEsol": [5.268, 5.068, 5.087], "LDA": [5.223, 5.033, 5.047], "HSE06": [5.283, 5.074, 5.1]}, "what_explains_them_in_r²SCAN+rVV10": {"volume_per_cation_site_A3": 34.2, "density_g_per_cm3": 6.192, "by_element": {"La": {"coordination": 6.8, "bond_A": 2.369, "bader_charge_e": 2.15, "mean_born_charge_e": 4.36, "shift_against_O_pm_per_MV_per_cm": 1.22, "shift_against_O_pm_per_percent_of_strain": -2.59}, "Zr": {"coordination": 6.7, "bond_A": 2.147, "bader_charge_e": 2.69, "mean_born_charge_e": 5.38, "shift_against_O_pm_per_MV_per_cm": 0.94, "shift_against_O_pm_per_percent_of_strain": -1.28}, "Ta": {"coordination": 6.5, "bond_A": 2.047, "bader_charge_e": 3.03, "mean_born_charge_e": 6.3, "shift_against_O_pm_per_MV_per_cm": 0.78, "shift_against_O_pm_per_percent_of_strain": -1.12}, "O": {"coordination": 3.4, "bond_A": 2.144, "bader_charge_e": -1.34, "mean_born_charge_e": -2.69}}, "largest_shear_stress_that_the_held_shape_leaves_GPa": 0.4, "anions'_mean_polar_shift_A": 0.285, "effective_polar_frequency_per_cm": 298, "ions'_part_of_the_permittivity_33": {"linear": 22.8, "between fields of ±1 MV/cm": 22.9}, "with_the_ions_clamped": {"e33_C_per_m2": 0.66, "C33_GPa": 419}, "ions'_part_of_e33_C_per_m2": {"linear": -2.48, "between strains of ±0.5%": -2.48}}}, "tetragonal (P4₂/nmc)": {"mean_static_permittivity": {"r²SCAN+rVV10": 56.6, "r²SCAN": 64.1, "PBEsol": 61.9, "LDA": 43.5, "HSE06": 60.7}, "static_permittivity's_principal_values": {"r²SCAN+rVV10": [19.6, 66.9, 83.1], "r²SCAN": [19.1, 81.5, 91.5], "PBEsol": [21.3, 79.8, 84.6], "LDA": [21.9, 50.1, 58.6], "HSE06": [19.3, 74.1, 88.8]}, "mean_optical_permittivity": {"r²SCAN+rVV10": 5.1, "r²SCAN": 5.06, "PBEsol": 5.58, "LDA": 5.59, "HSE06": 4.72}, "Hill_bulk_and_shear_moduli_GPa": {"r²SCAN+rVV10": [180, 59]}, "gap_eV": {"r²SCAN+rVV10": 4.38, "r²SCAN": 4.44, "PBEsol": 3.88, "LDA": 3.84, "HSE06": 5.62}, "lattice_constants_A": {"r²SCAN+rVV10": [5.225, 5.101, 5.095], "r²SCAN": [5.257, 5.111, 5.106], "PBEsol": [5.197, 5.089, 5.081], "LDA": [5.127, 5.053, 5.044], "HSE06": [5.239, 5.094, 5.09]}, "share_of_Hf_and_Zr_with_eight_bonds_of_those_that_vacancies_allow": {"r²SCAN+rVV10": 1.0, "r²SCAN": 1.0, "PBEsol": 1.0, "LDA": 1.0, "HSE06": 1.0}, "what_explains_them_in_r²SCAN+rVV10": {"volume_per_cation_site_A3": 33.94, "density_g_per_cm3": 6.238, "by_element": {"La": {"coordination": 7.8, "bond_A": 2.397, "bader_charge_e": 2.15, "mean_born_charge_e": 4.25, "shift_against_O_pm_per_MV_per_cm": 2.64}, "Zr": {"coordination": 6.6, "bond_A": 2.153, "bader_charge_e": 2.7, "mean_born_charge_e": 5.45, "shift_against_O_pm_per_MV_per_cm": 2.99}, "Ta": {"coordination": 4.4, "bond_A": 1.934, "bader_charge_e": 2.99, "mean_born_charge_e": 6.08, "shift_against_O_pm_per_MV_per_cm": 5.86}, "O": {"coordination": 3.2, "bond_A": 2.15, "bader_charge_e": -1.34, "mean_born_charge_e": -2.72}}, "anions'_mean_tetragonal_shift_along_a_b_c_A": [0.26, 0.05, 0.0], "effective_polar_frequency_per_cm": 191, "ions'_part_of_the_permittivity_33": {"linear": 72.2, "between fields of ±1 MV/cm": 75.0}}}, "monoclinic (P2₁/c)": {"mean_static_permittivity": {"r²SCAN+rVV10": 20.5, "r²SCAN": 20.9, "PBEsol": 21.3, "LDA": 20.1, "HSE06": 20.0}, "static_permittivity's_principal_values": {"r²SCAN+rVV10": [16.6, 21.6, 23.3], "r²SCAN": [17.0, 21.9, 23.8], "PBEsol": [17.3, 22.3, 24.4], "LDA": [16.3, 21.0, 23.0], "HSE06": [16.7, 20.7, 22.7]}, "mean_optical_permittivity": {"r²SCAN+rVV10": 4.92, "r²SCAN": 4.87, "PBEsol": 5.33, "LDA": 5.33, "HSE06": 4.52}, "Hill_bulk_and_shear_moduli_GPa": {"r²SCAN+rVV10": [159, 91]}, "gap_eV": {"r²SCAN+rVV10": 4.07, "r²SCAN": 4.03, "PBEsol": 3.52, "LDA": 3.53, "HSE06": 5.16}, "lattice_constants_A": {"r²SCAN+rVV10": [5.287, 5.14, 5.246], "r²SCAN": [5.337, 5.168, 5.239], "PBEsol": [5.3, 5.143, 5.224], "LDA": [5.237, 5.098, 5.196], "HSE06": [5.34, 5.167, 5.207]}, "what_explains_them_in_r²SCAN+rVV10": {"angles_deg": [90.0, 90.0, 98.9], "volume_per_cation_site_A3": 35.22, "density_g_per_cm3": 6.012, "by_element": {"La": {"coordination": 6.7, "bond_A": 2.355, "bader_charge_e": 2.14, "mean_born_charge_e": 4.33, "shift_against_O_pm_per_MV_per_cm": 0.6}, "Zr": {"coordination": 6.7, "bond_A": 2.144, "bader_charge_e": 2.68, "mean_born_charge_e": 5.31, "shift_against_O_pm_per_MV_per_cm": 0.59}, "Ta": {"coordination": 6.6, "bond_A": 2.048, "bader_charge_e": 3.03, "mean_born_charge_e": 6.32, "shift_against_O_pm_per_MV_per_cm": 0.61}, "O": {"coordination": 3.4, "bond_A": 2.143, "bader_charge_e": -1.34, "mean_born_charge_e": -2.66}}, "largest_shear_stress_that_the_held_shape_leaves_GPa": 0.5, "effective_polar_frequency_per_cm": 341, "ions'_part_of_the_permittivity_33": {"linear": 16.5, "between fields of ±1 MV/cm": 16.5}}}}, "changes": {"from": "ZrO2, stress-free", "the polar phase's mean static permittivity": {"r²SCAN+rVV10": 1.0, "r²SCAN": 1.1, "PBEsol": 0.9, "LDA": 0.9, "HSE06": 1.0, "methods_agree_on_the_sign": "yes"}, "the polar phase's e33, in C/m²": {"r²SCAN+rVV10": -0.16, "r²SCAN": -0.15, "PBEsol": -0.13, "LDA": -0.15, "HSE06": -0.13, "methods_agree_on_the_sign": "yes"}, "the polar phase's d33 with its plane clamped, in pm/V": {"r²SCAN+rVV10": -0.65, "r²SCAN": -0.56, "PBEsol": -0.54, "LDA": -0.64, "HSE06": -0.46, "methods_agree_on_the_sign": "yes"}, "the tetragonal phase's mean static permittivity": {"r²SCAN+rVV10": 7.9, "r²SCAN": 7.3, "PBEsol": 10.4, "LDA": 3.3, "HSE06": 8.4, "methods_agree_on_the_sign": "yes"}, "the monoclinic phase's mean static permittivity": {"r²SCAN+rVV10": 0.7, "r²SCAN": 0.8, "PBEsol": 0.7, "LDA": 0.6, "HSE06": 0.8, "methods_agree_on_the_sign": "yes"}}, "r²SCAN+rVV10_structure_of_the_polar_phase": {"cell_A": [[10.566, 0.0, 0.0], [0.0, 10.156, 0.0], [0.0, 0.0, 10.198]], "fractional_positions": {"La": "0.9932 0.9987 0.9972", "Zr": "0.9835 0.9915 0.4994; 0.0146 0.7547 0.7467; 0.0138 0.7583 0.2496; 0.9852 0.4915 0.0006; 0.9838 0.4909 0.5009; 0.0173 0.2583 0.7464; 0.0159 0.2623 0.2543; 0.7628 0.9892 0.7463; 0.7639 0.9918 0.2523; 0.7362 0.7599 0.0031; 0.7348 0.7576 0.4991; 0.7649 0.4922 0.2489; 0.7303 0.2589 0.0025; 0.7334 0.2574 0.4988; 0.4847 0.9917 0.9991; 0.4839 0.9923 0.5004; 0.5135 0.7568 0.7481; 0.5152 0.7599 0.2492; 0.4848 0.4925 0.0009; 0.4844 0.4934 0.4997; 0.5155 0.2570 0.7520; 0.5136 0.2589 0.2513; 0.2650 0.9883 0.7506; 0.2660 0.9913 0.2504; 0.2371 0.7543 0.9980; 0.2333 0.7584 0.4982; 0.2664 0.4889 0.7497; 0.2657 0.4934 0.2529; 0.2350 0.2630 0.0046; 0.2361 0.2572 0.4993", "Ta": "0.7662 0.4892 0.7513", "O": "0.8602 0.8460 0.8655; 0.8836 0.8545 0.6215; 0.8656 0.8571 0.3764; 0.8727 0.8459 0.1312; 0.9288 0.5813 0.8111; 0.8120 0.5874 0.5797; 0.9310 0.5915 0.3244; 0.8154 0.5878 0.0672; 0.8583 0.3595 0.8714; 0.8822 0.3581 0.6267; 0.8638 0.3582 0.3763; 0.8839 0.3589 0.1253; 0.9238 0.0945 0.7947; 0.8107 0.0863 0.5594; 0.9342 0.0906 0.3168; 0.8040 0.0980 0.0792; 0.6151 0.8863 0.8732; 0.6328 0.8921 0.6224; 0.6147 0.8931 0.3748; 0.6320 0.8969 0.1238; 0.6850 0.6449 0.8134; 0.5652 0.6605 0.5680; 0.6838 0.6598 0.3198; 0.5684 0.6594 0.0694; 0.6185 0.3981 0.8716; 0.6406 0.3973 0.6297; 0.6146 0.3946 0.3765; 0.6316 0.3948 0.1257; 0.6784 0.1557 0.8239; 0.5653 0.1615 0.5720; 0.6797 0.1610 0.3211; 0.5586 0.1644 0.0682; 0.3681 0.8542 0.8740; 0.3840 0.8554 0.6243; 0.3650 0.8567 0.3747; 0.3884 0.8574 0.1237; 0.4328 0.5912 0.8218; 0.3158 0.5908 0.5706; 0.4337 0.5924 0.3214; 0.3197 0.5911 0.0723; 0.3675 0.3556 0.8743; 0.3877 0.3565 0.6240; 0.3657 0.3573 0.3750; 0.3825 0.3575 0.1257; 0.4308 0.0896 0.8188; 0.3159 0.0899 0.5712; 0.4333 0.0909 0.3221; 0.3133 0.0885 0.0695; 0.1264 0.8787 0.8632; 0.1328 0.8930 0.6208; 0.1138 0.8942 0.3738; 0.1456 0.8799 0.1311; 0.1787 0.6477 0.8214; 0.0647 0.6583 0.5686; 0.1813 0.6586 0.3218; 0.0618 0.6620 0.0651; 0.1151 0.3892 0.8761; 0.1355 0.3923 0.6254; 0.1160 0.3952 0.3780; 0.1345 0.4085 0.1270; 0.1754 0.1502 0.8291; 0.0657 0.1622 0.5669; 0.1847 0.1600 0.3225; 0.0729 0.1833 0.0817"}}, "run_times": ["one phase's search with PET-MAD, and its r²SCAN+rVV10 relaxations in our DFT code, 6 runs (96 atoms): 162 to 750 s each on 8 vCPUs (AMD EPYC).", "r²SCAN+rVV10 relaxations and responses to fields and strains, for 3 phases, in our DFT code (96 atoms): 3,233 s on 16 vCPUs (AMD EPYC).", "the phases relaxed again in r²SCAN, in our DFT code, with steps from PET-MAD (96 atoms): 260 s on 8 vCPUs (AMD EPYC).", "r²SCAN relaxations and responses to fields and strains, for 3 phases, in our DFT code (96 atoms): 1,825 s on 16 vCPUs (Intel Xeon).", "the phases relaxed again in PBEsol, in our DFT code, with steps from PET-MAD (96 atoms): 199 s on 8 vCPUs (AMD EPYC).", "PBEsol relaxations and responses to fields and strains, for 3 phases, in our DFT code (96 atoms): 1,061 s on 16 vCPUs (AMD EPYC).", "the phases relaxed again in LDA, in our DFT code, with steps from PET-MAD (96 atoms): 187 s on 8 vCPUs (AMD EPYC).", "LDA relaxations and responses to fields and strains, for 3 phases, in our DFT code (96 atoms): 1,067 s on 16 vCPUs (AMD EPYC).", "HSE06 relaxations and responses to fields and strains, for 3 phases, in our DFT code (96 atoms): 377 s on one H200."]}